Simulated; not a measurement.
{"formula": "Mg4HfNb3N8", "space_group": "R-3m", "property": "relaxed structure and formation energy", "method": {"name": "r²SCAN", "program": "dft", "known_error": "On compounds other than oxides and halides in our tests, it missed measured formation enthalpies by 0.06 eV per atom and volumes by 1.6% on average. Its competing phases and elements may have used any of our builds. Put on one zero, their energies agreed within 0.13 meV per atom in nine of ten, but about one magnetic run in fifty ended in another state."}, "notes": ["A learned potential took the relaxation's first steps, and DFT finished it. No distortion of lower symmetry was looked for, except any that an order of spins or orbitals brings, so the crystal may be unstable against one.", "The values with spin–orbit coupling rest on a further run, with no atom moved. All the others leave it out.", "The hull is built from a list of measured and predicted phases of these elements, in the same method. Most of those were relaxed by a learned potential and then loosely by DFT, which in a few left the potential's cell as it was.", "In our tests the cohesive energies of 22 transition metals missed by 0.4 eV per atom on average, and a compound carries its elements' errors in proportion.", "The states at the Fermi level are averaged over about 0.1 eV.", "A label such as Mg1 counts that element's sites, in the structure's order.", "The formation energy is relative to hcp Mg, hcp Hf, bcc Nb and N₂ molecules.", "Our list of phases has no other structure of this formula, so none was compared."], "structure": {"cell": {"a": 6.172, "c": 15.439}, "sites": [["Mg", "3a", 0, 0, 0], ["Mg", "9e", 0.5, 0, 0], ["Hf", "3b", 0, 0, 0.5], ["Nb", "9d", 0.5, 0, 0.5], ["N", "6c", 0, 0, 0.2484], ["N", "18h", 0.1651, 0.8349, 0.0861]], "relaxed_in": "r²SCAN", "before_relaxation": {"source": "a calculated one from the Alexandria database", "space_group": "R-3m", "cell": {"a": 6.214, "c": 15.561}, "sites": [["Mg", "3a", 0, 0, 0], ["Mg", "9e", 0.5, 0, 0], ["Hf", "3b", 0, 0, 0.5], ["Nb", "9d", 0.5, 0, 0.5], ["N", "6c", 0, 0, 0.2489], ["N", "18h", 0.1658, 0.8342, 0.0858]]}}, "values": {"formation_energy_eV_per_atom": -1.319, "energy_above_hull_meV_per_atom": 85, "cohesive_energy_eV_per_atom": 5.74, "band_gap_eV": 0.0, "states_at_fermi_level_per_eV_per_atom": 0.25, "unenhanced_sommerfeld_coefficient_mJ_per_K2_per_mol_of_atoms": 0.58, "density_g_per_cm3": 6.52, "volume_Å3_per_atom": 10.61, "magnetic_order": "none", "formation_energy_with_spin_orbit_eV_per_atom": -1.318, "band_gap_with_spin_orbit_eV": 0.0, "states_at_fermi_level_with_spin_orbit_per_eV_per_atom": 0.25, "dimensions_of_bonding": 3, "is_polar": false, "nearest_neighbours_Å": {"Nb–N": 2.17, "Hf–N": 2.19, "Mg–N": 2.21}, "neighbours": {"Mg1": "6 N at 2.21 Å [MgN₆ octahedron]", "Mg2": "6 N (2 at 2.21 and 4 at 2.23 Å) [MgN₆ octahedron]", "Hf": "6 N at 2.19 Å and 6 Nb at 3.09 Å [HfN₆ octahedron]", "Nb": "6 N (4 at 2.17 and 2 at 2.18 Å), 2 Hf at 3.09 Å and 4 Nb at 3.09 Å [NbN₆ octahedron]", "N1": "3 Nb at 2.18 Å and 3 Mg at 2.21 Å", "N2": "2 Nb at 2.17 Å, 1 Hf at 2.19 Å and 3 Mg (1 at 2.21 and 2 at 2.23 Å)"}, "shortest_distances_of_other_pairs_Å": {"Mg–Mg": 3.09, "Mg–Hf": 3.13, "Mg–Nb": 3.13}, "lowest_mixture_of_other_formulas": [{"formula": "MgNb2N3", "space_group": "P6_3/mcm", "share_of_atoms": 0.375, "formation_energy_eV_per_atom": -1.381, "structure_is_from": "our own calculations"}, {"formula": "Mg2NbN3", "space_group": "C2/c", "share_of_atoms": 0.375, "formation_energy_eV_per_atom": -1.241, "structure_is_from": "the Materials Project"}, {"formula": "MgHfN2", "space_group": "I4_1/amd", "share_of_atoms": 0.25, "formation_energy_eV_per_atom": -1.68, "structure_is_by_analogy": true}], "energy_above_that_mixture_meV_per_atom": 85}, "notes_on_the_results": {"notes": ["Through its 6 N, Mg1 shares edges with 6 Mg and 6 Nb, and corners with 6 Hf. Through its 6 N, Mg2 shares edges with 6 Mg, 2 Hf and 4 Nb, and corners with 6 Nb. Through its 6 N, Hf shares edges with 6 Mg and 6 Nb, and corners with 6 Mg. Through its 6 N, Nb shares edges with 6 Mg, 2 Hf and 4 Nb, and corners with 6 Mg.", "No lower state came from starting with parallel or opposed spins."]}, "run_times": {"relaxation_and_ground_state": ["The learned potential PET-MAD, first guess at the structure, which DFT may not use (16 atoms): 12 s on 4 vCPUs (Intel Xeon).", "r²SCAN single point, 5 runs (16 atoms): from 9 s (6×6×6 k-mesh, light settings) to 20 s (6×6×6 k-mesh, spin-polarised, light settings) on 4 vCPUs (AMD EPYC), summing to 71 s.", "r²SCAN single point, 6 runs: from 11 s (16 atoms, 6×6×6 k-mesh, spin-polarised, light settings) to 32 s (32 atoms, 108 k-points, spin-polarised, light settings) on 16 vCPUs (AMD EPYC), summing to 1.9 min.", "r²SCAN relaxation (16 atoms, 6×6×6 k-mesh, 5 steps): 9 s on 16 vCPUs (AMD EPYC).", "r²SCAN single point with band energies (16 atoms, 320 k-points, bands at 162 k-points): 12 s on 16 vCPUs (AMD EPYC).", "r²SCAN single point with density of states (16 atoms, 5×5×5 k-mesh, 10×10×10 k-mesh for the density of states): 11 s on 16 vCPUs (AMD EPYC).", "r²SCAN+SOC single point with density of states (16 atoms, 5×5×5 k-mesh, 10×10×10 k-mesh for the density of states): 26 s on 16 vCPUs (AMD EPYC).", "Together these used 52 vCPU-minutes."]}}